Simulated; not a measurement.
{"formula": "AgCu2PSe4", "space_group": "I-42m", "property": "Pockels effect", "method": {"name": "r²SCAN perturbation theory for χ⁽²⁾, the Raman tensors, the Born charges and the vibrations at Γ, in a clamped cell at 0 K and at low optical frequency", "program": "The DFT code, with our own scripts for combining those by Veithen, Gonze and Ghosez's formula", "known_error": "The error of these figures isn't known, since our tests against measurement counted no such run."}, "notes": ["Copper's filled 3d levels lie too high in r²SCAN, which often makes the gap far too narrow, so the electrons' response may be several times too large.", "The remaining notes are on the crystal's structure and ground state.", "r²SCAN puts Cu's and Ag's filled d levels too high, so such a compound's gap is typically 0.6 to 1.1 eV too narrow, and can close."], "caution": "Some of these results are doubtful; see the notes after them.", "structure": {"cell": {"a": 5.788, "c": 10.389}, "sites": [["Ag", "2a", 0, 0, 0], ["Cu", "4d", 0, 0.5, 0.25], ["P", "2b", 0, 0, 0.5], ["Se", "8i", 0.2214, 0.2214, 0.3693]], "relaxed_in": "r²SCAN", "starting_structure": "a calculated one from the Alexandria database"}, "values": {"largest_r_pm_per_V": null, "largest_n3r_pm_per_V": null, "largest_n3r_over_the_permittivity_along_the_field_pm_per_V": null}, "ground_state": {"method": "r²SCAN", "program": "dft", "energy_above_hull_meV_per_atom": 0, "magnetic_order": "none"}, "notes_on_the_results": {"notes": ["This run failed a check, so its figures are only in these notes, as calculated, and aren't given as values. In r²SCAN the least direct gap is only 0.53 eV, which is too small for us to rely on a response of third order.", "The electrons' response keeps r²SCAN's own gap, which is about 0.5 eV on its k-mesh, though a mesh can miss the band edges. The cell is clamped, as above its acoustic resonances, so the part that a piezoelectric strain adds is left out.", "r in pm/V, with its electrons' and its ions' parts in brackets, and x, y and z along a, b and c: r₆₃ = +6.54 (+6.69, −0.15), r₄₁ = +6.28 (+6.23, +0.05), and symmetry gives the rest.", "The largest coefficient for any polarisation of the light and direction of the field is 7.36 pm/V, for light polarised at θ = 56° from z and φ = 45° from x, and a field at θ = 52° from z and φ = 45° from x. The clamped permittivity along that field is 13.4.", "Of that coefficient, taken as positive, the electrons give +7.38 pm/V and the ions −0.02. The ions' largest parts come from the vibrations at 194 cm⁻¹ (+0.76 pm/V, with its kinetic energy 64% on Se and 35% on Cu), 97 cm⁻¹ (−0.50 pm/V, with 57% on Cu and 35% on Se) and 21 cm⁻¹ (−0.29 pm/V, with 40% on Ag, 35% on Se and 25% on Cu).", "The electrons' refractive index n at low frequency is 3.352 for light polarised across c and 3.472 along it. A field E changes the refractive index n by −n³rE/2.", "The product n³r reaches 287 pm/V, for about the same light and field as r.", "The ratio of n³r to the clamped permittivity along the field reaches 21.5 pm/V, for about the same light and field as r."]}, "run_times": {"this_property": ["r²SCAN DFPT Raman tensors and χ⁽²⁾ with their ground state (8 atoms, 4×4×4 k-mesh, 9×9×9 k-mesh for the density and further k-points of its own for the field's response): 14 min on 16 vCPUs (AMD EPYC).", "r²SCAN DFPT Γ-point phonons, permittivity and Born charges with their ground state (8 atoms, 245 k-points, 245-point k-mesh for the density and further k-points of its own for the field's response): 80 s on 16 vCPUs (AMD EPYC).", "Together these used 4.2 vCPU-hours."]}}